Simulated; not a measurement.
{"film": "amorphous Ga–Zn oxide (Ga:Zn = 1:1)", "defect": "one N in place of an O", "series": "N atoms in place of O in amorphous Ga–Zn oxide (Ga:Zn = 1:1), from site to site", "method": "Plane-wave PAW DFT in our DFT code, at the one k-point (¼, ¼, ¼) and at the film's own fixed lattice. r²SCAN found the structures, with the middle of a smooth cutoff at 330 eV in the searches and then at 540 eV. HSE06, DD-PBE0 and HISS are single points at those structures, at 510 eV. DD-PBE0 has 1/ε∞ = 0.306 of exact exchange, by the film's calculated ε∞, and HISS is a double range-separated hybrid. An even number of electrons was relaxed without spin, and then tested for a lower magnetic state in r²SCAN, but not in the hybrids. \"HSE06, relaxed\" is no single point, but has each structure converged again in HSE06. At each charge DFT relaxed starting structures about the site. Where a first round of those gave a form of the wanted sort, with an even number of electrons, a learned potential proposed more. The lowest form of that sort was taken, which needn't be the lowest in the cell. Where hops were searched, it then settled, step by step, into any lower minimum that it reaches with its charge kept, either over less than 0.2 eV or, if that minimum is no hop away, by a way no higher than its lowest hop. The film wasn't annealed about it. At −1 it's the ion N³⁻ at the chosen O's site, or within 2.5 Å of it. At 0 that N has one hole, and at +1 it's bonded to a neighbouring O, wherever the two then lie. A lone N with two holes, or one that is bonded to several O, wasn't searched. A single hole counts as trapped if two atoms have at least 0.45 of its spin in r²SCAN, by Hirshfeld's moments. r²SCAN tends to spread a hole, and to distort the film too little about it. It may find none where a hybrid would, and the hybrids' single points may bind one too weakly. That, or a missed form, would make the correlation energy U too low. A formation energy has the Fermi level at the same method's conduction edge, counts N from ½N₂ and O from ½O₂ at rest, and has Kumagai and Oba's correction for a charge's images. A level (q/q′) is the Fermi level at which those charges' lowest forms tie. Unless they say otherwise, levels are counted from the same method's conduction edge in the perfect cell, with its atoms at rest, so a positive one is in the band. The valence edge is that cell's highest filled level, and a level under it means that the holes would rather be in the band. Two charges' forms may lie at different places, and what is calculated from both then includes the energy of that move. The edges are from a 2×2×2 mesh through Γ. Electrons that spread over more than a quarter of the atoms are the band's, and give no value. Atoms' charges and spins, lengths and harmonic wavenumbers are r²SCAN's, the last with all but the defect's own atoms held. A free energy adds the ideal gases, those atoms' modes and an O₂'s spin states, less the chosen O's three modes for each O of the film that those atoms include or replace, and no other change in the film's vibrations or edges. To see whether the glass itself had relaxed, each of r²SCAN's forms was undone and relaxed, which can miss a gain. A form one hop away wasn't, and may include one. It's the end of a hop that was recorded, and others may end lower. In, Ga and Zn count as bonded to O, F or N within 2.65, 2.35 and 2.5 Å, and to Cl within 0.35 more. Two anions are bonded within 2.1 Å, or 2.3 with Cl. A metal's count of O leaves out an added O₂. Its bond to O is broken or made if it passes that length by 0.15 Å on both sides. Coordinates are in Å from the middle of the defect's anions, or from the O that has most of a lone hole, as are a form's distances to the chosen site and to other forms. The film's change leaves out any atom that is added or taken out, with its bonds.", "film's_making": "The film is modelled by 8 cubic, periodic and stoichiometric cells of 162 atoms, with no surface and no hydrogen of their own. A learned potential cooled each from a melt, at 10 K/ps from 1,900 to 700 K, at no pressure. r²SCAN relaxed the cells to zero pressure, though a cube keeps a shear stress of about 1 GPa, and aged them: it put a vacancy (neutral, and +2) or a proton at each O, or a hydride beside each metal atom, relaxed, undid that and relaxed again, and kept any form that was over 0.04 eV lower with no O–O or metal–metal bond. A wider search can still find lower ones. A sputtered or ALD film isn't made so, and its structure may differ.", "known_errors": "At 30 sites of ten such defects in three compositions, r²SCAN's search was repeated with up to twice the starts and other random shakes. Of their 55 forms, 51 kept their energy within 0.05 eV. The other four differed by 0.3 to 0.5 eV (20 to 35% of r²SCAN's mean gap), two each way, so a search can miss a lower form. In cells four times as large, relaxed again in r²SCAN at the lower cutoff and with no new search, 55 formation energies moved by 0.13 eV, and 39 levels by 0.12 (root mean squares; both about 9% of that gap). Those of charged added O, of two holes and of two trapped electrons moved by up to 0.5. At the same structures, 16 r²SCAN levels differed in VASP by 0.04 eV, and 47 formation energies by 0.08 (root mean squares; 3 and 6% of that gap). From each method's conduction edge, 27 two-electron levels of added O, and of N, F or Cl in an O's place, lay on average 0.60 eV higher in r²SCAN than in the RPA with G₀W₀'s edge, and 0.42 higher in HSE06 (20 and 14% of G₀W₀'s gap). DD-PBE0's and HISS's differed from the RPA's by 2 and 4% of it (root mean squares).", "lab_check": "No energy or level of this defect in an amorphous film was compared with a measurement, so those and their trends with composition are unchecked. In crystals, the enthalpies of making Zn₃N₂, GaN and InN from their metals' oxides and N₂, with O₂ given off, were compared with measured ones, at 298 K and with r²SCAN's harmonic modes. HSE06's were 8% too low (0.39 eV for each N; a root mean square), which misses our bar of 0.2 eV, DD-PBE0's 8%, r²SCAN's 6% and HISS's 3%. HSE06's changes between metals were off by 22% of the measured changes, within our bar of 50%. In crystalline ZnO, the (0/−1) level's depth under the conduction edge was compared with a measured optical threshold. HSE06's was 45% too shallow (0.95 eV), which misses our bar of 0.3 eV, r²SCAN's 72%, DD-PBE0's 30% and HISS's 27%, though a threshold can overstate a level's depth. There HSE06 puts most of the neutral form's hole on N, as is observed. The level's change between oxides is unchecked. HSE06's gap of amorphous InGaZnO₄ is 21% under measured ones, and DD-PBE0's and HISS's are 8 to 9% over.", "cell": {"atoms": "Ga36 Zn36 O90", "side_Å": 12.61, "film's_density_g/cm³": 5.17}, "site": "cell 1, site 138 (Ga2Zn2), an O that was chosen at random, apart from its cell's others", "that_O_in_the_perfect_film": {"its_metals_(and_how_many_O_each_has)": "Ga at 1.92 Å (4 O), Ga at 1.96 Å (4 O), Zn at 2.00 Å (4 O), Zn at 2.21 Å (4 O)", "Bader_charge_e": -1.32, "electron's_potential_energy_over_the_mean_at_O_eV": -0.34, "atoms_within_3.5_Å_of_it_xyz": "O 0.00 0.00 0.00; Ga 0.65 1.45 -1.08; Ga -1.58 0.54 1.01; Zn -1.11 -1.00 -1.33; Zn 0.52 -1.09 1.85; O -2.69 0.09 -0.34; O 2.03 1.88 0.05; O -1.28 -0.54 2.47; O -0.72 2.55 -1.52; O -1.36 -2.70 -0.48; Zn 3.01 0.20 0.71; O -1.47 2.24 1.60; O 1.06 0.94 -2.83; O 2.10 -0.13 2.45; O 1.03 -2.93 1.52"}, "cell's_gap_eV": {"r²SCAN": 1.7, "HSE06": 2.92, "DD-PBE0": 4.19, "HISS": 3.87, "HSE06, relaxed": 2.95}, "calculated_static_permittivity_in_the_correction": 10.8, "charges": [{"charge": "+1", "starting_structures": "33, of which 1 shared their charge with a band, or had no bond to hold it", "it_is": "N bonded to an O", "bonds": ["O–N at 1.517 Å"], "its_anions": [{"atom": "O", "its_metals_(and_how_many_O_each_has)": "Zn at 2.04 Å (3 O), Zn at 2.12 Å (5 O), Zn at 2.13 Å (4 O)", "Bader_charge_e": -0.89}, {"atom": "N", "its_metals_(and_how_many_O_each_has)": "Ga at 1.95 Å (3 O), Zn at 2.02 Å (3 O), Ga at 2.03 Å (3 O)", "Bader_charge_e": -0.89}], "from_the_chosen_site_Å": 0.92, "film's_change": {"furthest_move": "O by 2.23 Å", "move_over_0.5_Å": "2 O and 4 Zn", "bonds_broken": "1 Ga–O and 3 Zn–O", "bonds_made": "4 Zn–O"}, "atoms_within_3.5_Å_xyz": "O 0.53 -0.32 0.43; N -0.53 0.32 -0.43; Ga 0.04 2.00 -1.25; Zn -0.04 -0.09 2.38; Ga -2.09 0.90 0.72; Zn -1.23 -0.98 -1.81; Zn 2.22 0.94 0.72; Zn 1.92 -1.93 0.30; O 1.28 2.57 0.01; O -1.96 -2.19 -0.49; O -1.88 -0.04 2.35; O 2.81 0.18 -1.42; O 1.64 0.55 2.72", "its_own_atoms'_wavenumbers_cm⁻¹": [790, 625, 531, 412, 351, 324], "formation_energy_eV": {"r²SCAN": 6.54, "HSE06": 6.81, "DD-PBE0": 7.43, "HISS": 7.47, "HSE06, relaxed": 6.81}, "of_which_the_images'_correction_in_r²SCAN_eV": 0.11, "to_add_for_a_free_energy_eV": {"against": "1 bar of N₂ and 0.2 bar of O₂"}}, {"charge": "0", "starting_structures": "8, of which 1 shared their charge with a band, or had no bond to hold it", "its_anions": [{"atom": "N", "its_metals_(and_how_many_O_each_has)": "Ga at 1.95 Å (3 O), Ga at 1.98 Å (3 O), Zn at 1.99 Å (3 O), Zn at 2.17 Å (3 O)", "Bader_charge_e": -1.29, "spin": 0.59}], "atoms_with_at_least_0.1_of_the_hole's_spin": [{"atom": "N", "its_metals_(and_how_many_O_each_has)": "Ga at 1.95 Å (3 O), Ga at 1.98 Å (3 O), Zn at 1.99 Å (3 O), Zn at 2.17 Å (3 O)", "Bader_charge_e": -1.29, "spin": 0.59, "is_the_defect's_own_atom": true}, {"atom": "O", "its_metals_(and_how_many_O_each_has)": "Ga at 1.82 Å (3 O), Ga at 1.87 Å (4 O), Zn at 2.25 Å (3 O)", "Bader_charge_e": -1.24, "spin": 0.15, "from_the_first_Å": 2.62, "is_the_defect's_own_atom": false}], "from_the_chosen_site_Å": 0.03, "film's_change": {"furthest_move": "Zn by 0.17 Å"}, "atoms_within_3.5_Å_xyz": "N 0.00 0.00 0.00; Ga 0.60 1.49 -1.10; Ga -1.55 0.58 1.09; Zn -0.98 -1.09 -1.34; Zn 0.49 -1.10 1.81; O -2.60 0.08 -0.31; O 2.01 1.88 0.03; O -1.29 -0.51 2.55; Zn 3.01 0.20 0.69; O -1.36 -2.74 -0.47; O -0.73 2.65 -1.51; O 2.08 -0.13 2.43; O -1.55 2.29 1.66; O 1.05 1.05 -2.88; O 1.01 -2.94 1.55", "formation_energy_eV": {"r²SCAN": 4.68, "HSE06": 4.86, "DD-PBE0": 4.91, "HISS": 5.03, "HSE06, relaxed": 4.84}}, {"charge": "−1", "starting_structures": "25", "it_is": "a nitride ion", "its_anions": [{"atom": "N", "its_metals_(and_how_many_O_each_has)": "Ga at 1.89 Å (3 O), Zn at 1.93 Å (2 O), Ga at 1.95 Å (3 O), Zn at 2.02 Å (3 O)", "Bader_charge_e": -1.61}], "from_the_chosen_site_Å": 0.09, "film's_change": {"furthest_move": "Zn by 0.24 Å"}, "atoms_within_3.5_Å_xyz": "N 0.00 0.00 0.00; Ga 0.56 1.47 -1.04; Zn -0.94 -1.04 -1.32; Ga -1.59 0.56 0.98; Zn 0.51 -0.98 1.69; O 2.00 2.02 0.00; O -2.87 0.11 -0.21; O -1.31 -0.44 2.53; Zn 2.87 0.34 0.69; O -1.40 -2.72 -0.51; O -0.76 2.65 -1.50; O -1.59 2.29 1.62; O 2.09 -0.05 2.48; O 1.01 1.12 -2.87; O 0.97 -2.88 1.56", "its_own_atoms'_wavenumbers_cm⁻¹": [684, 582, 498], "highest_filled_Kohn–Sham_level,_where_it's_over_the_valence_edge_and_lies_at_the_defect,_from_the_conduction_edge_eV": {"r²SCAN": -1.29, "HSE06": -2.32, "DD-PBE0": -3.53, "HISS": -3.14, "HSE06, relaxed": -2.35}, "formation_energy_eV": {"r²SCAN": 3.42, "HSE06": 3.13, "DD-PBE0": 2.65, "HISS": 2.92, "HSE06, relaxed": 3.11}, "of_which_the_images'_correction_in_r²SCAN_eV": 0.15, "to_add_for_a_free_energy_eV": {"against": "1 bar of N₂ and 0.2 bar of O₂", "100 °C": -0.05}}], "between_the_charges'_forms_in_r²SCAN_Å": {"+1 and 0": 0.9, "+1 and −1": 0.8, "0 and −1": 0.1}, "levels_from_the_conduction_edge_eV": {"(+1/−1)": {"r²SCAN": -1.56, "HSE06": -1.84, "DD-PBE0": -2.39, "HISS": -2.27, "HSE06, relaxed": -1.85}, "(+1/0)": {"r²SCAN": -1.86, "HSE06": -1.96, "DD-PBE0": -2.52, "HISS": -2.43, "HSE06, relaxed": -1.97}, "(0/−1)": {"r²SCAN": -1.26, "HSE06": -1.73, "DD-PBE0": -2.26, "HISS": -2.11, "HSE06, relaxed": -1.73}}, "those_levels_over_the_valence_edge_eV": {"(+1/−1)": {"r²SCAN": 0.14, "HSE06": 1.07, "DD-PBE0": 1.8, "HISS": 1.59, "HSE06, relaxed": 1.1}, "(+1/0)": {"r²SCAN": -0.16, "HSE06": 0.96, "DD-PBE0": 1.67, "HISS": 1.43, "HSE06, relaxed": 0.98}, "(0/−1)": {"r²SCAN": 0.44, "HSE06": 1.19, "DD-PBE0": 1.93, "HISS": 1.76, "HSE06, relaxed": 1.22}}, "correlation_energy_U,_the_second_electron's_level_less_the_first's_eV": {"r²SCAN": 0.6, "HSE06": 0.23, "DD-PBE0": 0.26, "HISS": 0.32, "HSE06, relaxed": 0.24}, "stablest_of_these_charges_at_the_conduction_edge,_before_any_hop": {"r²SCAN": "−1", "HSE06": "−1", "DD-PBE0": "−1", "HISS": "−1", "HSE06, relaxed": "−1"}, "those_methods_agree_on_it": true, "formation_energy_of_this_site's_bare_vacancy,_before_any_settling_elsewhere,_by_charge_eV": {"+2": {"r²SCAN": 4.81, "HSE06": 5.21, "DD-PBE0": 6.35, "HISS": 6.36, "HSE06, relaxed": 5.24}, "0": {"r²SCAN": 4.47, "HSE06": 4.34, "DD-PBE0": 4.48, "HISS": 4.82, "HSE06, relaxed": 4.34}}, "energy_of_filling_it_from_½N₂,_with_electrons_at_the_conduction_edge_eV": {"from charge 0 to −1": {"r²SCAN": -1.05, "HSE06": -1.21, "DD-PBE0": -1.83, "HISS": -1.89, "HSE06, relaxed": -1.23}, "from charge +2 to −1": {"r²SCAN": -1.39, "HSE06": -2.08, "DD-PBE0": -3.7, "HISS": -3.44, "HSE06, relaxed": -2.13}}, "notes": ["In r²SCAN the level (+1/0) is under the valence edge, so that charge's holes would rather be in the band."], "note_on_the_runs": "A run of rough relaxations has up to four, with the time of all and the steps of the longest.", "run_times": ["rough r²SCAN relaxations of a search, in our DFT code, 34 runs (162 atoms): 46 to 1,894 s each on 4 vCPUs (AMD EPYC, Intel Xeon).", "relaxations with a learned potential, and not DFT, 2 runs (162 atoms): 3 to 5 s each on one shared H100.", "r²SCAN relaxation and single point, in our DFT code, 4 runs (162 atoms): 249 to 584 s each on 8 vCPUs (Intel Xeon).", "single points in HSE06, DD-PBE0, HISS, with the search for lower states, in our DFT code, 4 runs (162 atoms): 41 to 114 s each on one H100.", "HSE06 relaxation and single point, in our DFT code, 4 runs (162 atoms): 24 to 48 s each on one H100.", "r²SCAN force constants by finite differences, in our DFT code, 3 runs (162 atoms): 166 to 397 s each on 8 vCPUs (AMD EPYC, Intel Xeon).", "the molecule N₂ in each method, with its modes, in our DFT code (2 atoms): 127 s on 8 vCPUs (AMD EPYC).", "the molecule O₂ in each method, in our DFT code (2 atoms): 79 s on one H200.", "single points in r²SCAN, HSE06, DD-PBE0, HISS, with the search for lower states, in our DFT code (162 atoms): 133 s on one H100.", "single points in HSE06, with the search for lower states, in our DFT code (162 atoms): 36 s on one H100."]}